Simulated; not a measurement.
{"formula": "USnSe3", "space_group": "P2_1/m", "property": "orbital make-up of the electronic states", "method": {"name": "r²SCAN+rVV10, with Löwdin's projections of the states", "program": "our DFT code", "known_error": "In our tests on 61 crystals, our DFT code and VASP agreed within 0.05 eV on a centre and 1 point on a share nine times in ten, but another choice of orbitals often changes a share by 10 to 60% of itself, and typically moves a centre by 0.1 eV, or by 0.3 for an early metal's d and 0.7 for a metal's p."}, "notes": ["Our DFT code projects the states on free atoms' orbitals, made orthogonal by Löwdin's method, and our own script averages over energy, so counts and shares are approximate.", "A shell's centre is the mean energy of the middle 80% of its filled states, over all its element's atoms, and its marks are the means around their 10% and 90% points. Its count includes its share of the bonds, so a formally empty shell has one too.", "Energies are from the valence-band top, and states are counted down to −12 eV, or −17 for U 6d, Sn 5s, Sn 5p and Se 4p. A shell may have gaps between its marks, so its centre is a mean and needn't be a level. Weight in a distant band can pull a mark far out, and the centre too.", "In reality the 5f states of U are much changed by spin–orbit coupling and by correlation, which are left out, so their figures are only a rough guide.", "The shares of the highest filled and the lowest empty state are means over any states that are degenerate with them. Those within 0.3 eV can differ, since a flatter band nearby can outweigh that state.", "The rest of the states lies in shells that aren't named, such as most elements' outer s, or in no orbital, as between the atoms. Most metals' empty p shells aren't projected on, so their neighbours' counts and shares take in part of that weight.", "The d shell of U is wide enough to take in part of the neighbours' states, so its weight in the filled states can be too high.", "These states are calculated without spin–orbit coupling, which would split Se 4p and Sn 5p.", "The remaining notes are on the crystal's structure and ground state.", "A partly filled 5f shell has several states in r²SCAN, and a calculation can end in one that is up to 0.1 eV per atom above the lowest, with another gap and another ranking of the magnetic orders.", "The ground state's moments on uranium are the spins alone, without the orbital moments that spin–orbit coupling brings. The real moments on uranium, and their order, may be quite different, or they may vanish.", "r²SCAN puts the filled 5f levels of uranium too high and the empty ones too low, so the real gap may be much wider than r²SCAN's.", "r²SCAN+rVV10 can choose the wrong magnetic order, or give one to a crystal that really has none."], "caution": "The crystal's structure or ground state is in some doubt; see the notes after the results.", "values": {"filled_shells": {"U 6d": {"electrons_per_atom": 2.4, "centre_eV": null, "lower_mark_eV": null, "upper_mark_eV": -1.5}, "U 5f": {"electrons_per_atom": 2.9, "centre_eV": -0.97, "lower_mark_eV": -2.6, "upper_mark_eV": -0.4}, "Sn 5s": {"electrons_per_atom": 1.9, "centre_eV": -5.96, "lower_mark_eV": -8.8, "upper_mark_eV": -1.1}, "Sn 5p": {"electrons_per_atom": 1.7, "centre_eV": null, "lower_mark_eV": null, "upper_mark_eV": -1.3}, "Se 4p": {"electrons_per_atom": 4.4, "centre_eV": -2.9, "lower_mark_eV": -5.2, "upper_mark_eV": -1.2}}, "shares_within_0.3_eV_of_the_valence_band_top_percent": {"U 5f": 48, "Se 4p": 35, "Sn 5p": 5, "Sn 5s": 5, "U 6d": 4, "the rest": 2}, "shares_within_0.3_eV_of_the_conduction_band_bottom_percent": {"U 5f": 81, "Se 4p": 10, "U 6d": 4, "Sn 5p": 3, "Sn 5s": 1, "the rest": 2}, "shares_of_the_highest_filled_state_percent": {"Se 4p": 58, "U 5f": 16, "Sn 5p": 11, "U 6d": 8, "Sn 5s": 4, "the rest": 4}, "shares_of_the_lowest_empty_state_percent": {"U 5f": 75, "Se 4p": 10, "U 6d": 7, "Sn 5p": 4, "Sn 5s": 1, "the rest": 2}, "other_spins_edge_below_the_valence_band_top_eV": 0.01, "other_spins_edge_above_the_conduction_band_bottom_eV": 0.97, "top_and_bottom_have_opposite_spins": false}, "structure": {"cell": {"a": 8.231, "b": 4.002, "c": 8.8, "beta": 112.54}, "sites": [["U", "2e", 0.023, 0.25, 0.2386], ["Sn", "2e", 0.5727, 0.25, 0.3037], ["Se", "2e", 0.1535, 0.25, 0.61], ["Se", "2e", 0.1784, 0.25, 0.9894], ["Se", "2e", 0.6912, 0.25, 0.6427]], "relaxed_in": "r²SCAN+rVV10", "starting_structure": "a calculated one from the Alexandria database"}, "ground_state": {"method": "r²SCAN+rVV10", "program": "our DFT code", "energy_above_hull_meV_per_atom": 38, "magnetic_order": "ferromagnetic", "kind_of_order_is_decided_in_this_method": false}, "notes_on_the_results": {"notes": ["Part of U 6d lies far down, among the s bands, which pull its lower mark down to −12.9 eV, and can pull its centre too, which comes out at −4.47 eV, so neither is given as a value.", "Part of Sn 5p lies far down, among the s bands, which pull its lower mark down to −11.8 eV, and can pull its centre too, which comes out at −4.11 eV, so neither is given as a value.", "The remaining notes are on the crystal's structure and ground state.", "The magnetic order is undecided, since the states that were compared may fill their orbitals differently.", "An earlier run with moments ended about 21 meV per atom below the ground state that is given, in a state of the electrons that the final runs didn't find again. So the crystal's energy is probably too high by about that, and the differences between its magnetic orders are in doubt."]}, "run_times": {"this_property": ["Our DFT code, r²SCAN+rVV10 single point with density of states (10 atoms, 112 k-points, 784-point k-mesh for the density of states, spin-polarised): 98 s on 16 vCPUs (Intel Xeon)."]}}